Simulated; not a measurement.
{"formula": "CaB6", "space_group": "Pm-3m", "property": "relaxed structure and ground state", "method": {"name": "PBEsol", "program": "dft", "in_general": "The crystal is relaxed with density functional theory in a plane-wave PAW code, using PBEsol, a GGA functional, with spin. DFT starts from a learned potential's guess (PET-MAD or PET-OMat) where that lies near the starting structure, and from the starting structure too where the guess goes far. A few collinear magnetic orders are tried wherever a moment survives, and the relaxation keeps the starting symmetry unless such an order lowers it. All this is at 0 K, for perfectly ordered crystals, without zero-point energy, spin–orbit coupling, a Hubbard U or long-range dispersion forces."}, "structure": {"cell": {"a": 4.126}, "sites": [["Ca", "1a", 0, 0, 0], ["B", "6f", 0.2015, 0.5, 0.5]], "relaxed_in": "PBEsol", "starting_structure": "a measured one from the Crystallography Open Database", "before_relaxation": {"space_group": "Pm-3m", "cell": {"a": 4.15}, "sites": [["Ca", "1a", 0, 0, 0], ["B", "6f", 0.2, 0.5, 0.5]]}}, "values": {"volume_Å3_per_atom": 10.04, "density_g_per_cm3": 2.48, "formation_energy_eV_per_atom": -0.392, "band_gap_eV": 0.0, "magnetic_order": "none"}, "measured": ["Measured at an unlisted temperature: a = 4.150 Å (Zeitschrift für Physikalische Chemie, Abteilung B: Chemie der Elementarprozesse, Aufbau der Materie 19, 314, 1932; COD 1010302). Cells that old were often given in kX units, and so may be 0.2% too short. The relaxed volume is 1.7% smaller. In the measured cell, the relaxed fractional coordinates put every atom within 0.01 Å of its measured place."], "notes_on_the_results": {"notes": ["Relaxed CaB₆: space group Pm-3m, 7 atoms in the primitive cell, 10.04 Å³ per atom, 2.48 g/cm³", "Neighbours: Ca has 24 B at 3.03 Å. B has 5 B (1 at 1.66 and 4 at 1.74 Å) and 4 Ca at 3.03 Å.", "Formation energy: −0.392 eV per atom, from fcc Ca (space group Fm-3m) and α-rhombohedral B (space group R-3m).", "Magnetism: no moments survive from a start with parallel spins.", "Band gap (PBEsol): none, as the valence and conduction bands overlap, by at least 0.07 eV. The density of states at the Fermi level, averaged over about 0.1 eV, is 0.03 per eV per atom."]}, "run_times": {"this_calculation": ["PBEsol single point, 5 runs (7 atoms): from 2 s (256 k-points, light settings) to 5 s (256 k-points, spin-polarised, light settings) on 4 vCPUs, summing to 17 s.", "PBEsol relaxation (7 atoms, 256 k-points, 5 steps): 4 s on 4 vCPUs (Intel Xeon).", "PBEsol single point with band energies, 4 runs (7 atoms, 500 k-points): from 3 s (bands at 22 k-points) to 6 s (bands at 347 k-points) on 4 vCPUs (Intel Xeon), summing to 16 s.", "Together these used 2.5 vCPU-minutes."]}}